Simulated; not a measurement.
{"formula": "TiAl3", "space_group": "I4/mmm", "property": "relaxed structure and ground state", "method": {"name": "PBE", "program": "VASP 6.6.1", "in_general": "The crystal is relaxed with density functional theory in VASP, a plane-wave PAW code, using PBE, a GGA functional, with spin. DFT starts from a learned potential's guess (PET-MAD or PET-OMat) where that lies near the starting structure, and from the starting structure too where the guess goes far. A few collinear magnetic orders are tried wherever a moment survives, and the relaxation keeps the starting symmetry unless such an order lowers it. All this is at 0 K, for perfectly ordered crystals, without zero-point energy, spin–orbit coupling, a Hubbard U or long-range dispersion forces. VASP gives the energies, forces and stresses, and our own optimiser moves the atoms and the cell, with the stress corrected for the finite cutoff."}, "values": {"volume_Å3_per_atom": 15.93, "density_g_per_cm3": 3.36, "formation_energy_eV_per_atom": -0.4, "band_gap_eV": 0.0, "magnetic_order": "none"}, "structure": {"cell": {"a": 3.845, "c": 8.623}, "sites": [["Ti", "2a", 0, 0, 0], ["Al", "2b", 0, 0, 0.5], ["Al", "4d", 0, 0.5, 0.25]], "relaxed_in": "PBE", "starting_structure": "a calculated one from the Materials Project", "before_relaxation": {"space_group": "I4/mmm", "cell": {"a": 3.822, "c": 8.561}, "sites": [["Ti", "2a", 0, 0, 0], ["Al", "2b", 0, 0, 0.5], ["Al", "4d", 0, 0.5, 0.25]]}}, "notes_on_the_results": {"notes": ["Relaxed TiAl₃: space group I4/mmm, 4 atoms in the primitive cell, 15.93 Å³ per atom, 3.36 g/cm³", "Neighbours: Ti has 12 Al (4 at 2.72 and 8 at 2.89 Å) [cuboctahedron]. Al1 has 4 Ti at 2.72 Å and 8 Al at 2.89 Å [cuboctahedron]. Al2 has 8 Al (4 at 2.72 and 4 at 2.89 Å) and 4 Ti at 2.89 Å [cuboctahedron]. The shortest Ti–Ti distance is 3.84 Å.", "Formation energy: −0.400 eV per atom, from hcp Ti (space group P6_3/mmc) and fcc Al (space group Fm-3m).", "Magnetism: no moments survive from a start with parallel spins.", "Band gap (PBE): none, so it is a metal. The density of states at the Fermi level, averaged over about 0.1 eV, is 0.44 per eV per atom."]}, "run_times": {"this_calculation": ["VASP, PBE single point (4 atoms, 75 k-points, spin-polarised, light settings): 11 s on 16 vCPUs (Intel Xeon).", "The learned potential PET-OMat, finite-difference Hessian to precondition DFT's relaxation, 2 runs (4 atoms): 8 to 9 s each on 4 vCPUs.", "VASP, PBE relaxation, 2 runs (4 atoms, 2 steps): 13 s (400 k-points) and 44 s (2,025 k-points) on 16 vCPUs (Intel Xeon).", "VASP, PBE single point with band energies (4 atoms, 800 k-points, bands at 153 k-points): 27 s on 16 vCPUs (Intel Xeon).", "Together these used 26 vCPU-minutes."]}}